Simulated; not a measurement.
{"title": "H₂O forming from OH and a neighbouring OH, on bare hexagonal La₂O₃(0001) (after 2 HCl)", "sort": "an anion's removal by a neighbour's proton", "process": "chemical etching, by neutral molecules or atoms in a vacuum, with no ions, light or solvent", "equation": "*OH + *OH → *O + H₂O(g)", "notation": "A star marks an atom that is bound to the rest of the solid, a dot a dangling bond, and (g) one molecule or atom in the gas.", "surface": "bare hexagonal La₂O₃(0001). The surface had already been through *La + *O + HCl(g) → *La–Cl + *O–H. Then came *La + *O + HCl(g) → *La–Cl + *O–H. Each earlier step gave the lowest such product that a search found, whatever its barrier. Their halogens were then tried in other places nearby, which gave no form over 0.1 eV lower.", "series": [{"series": "An anion takes a neighbour's proton and leaves (the earlier steps: 2 × HCl)", "what_changes": "the surface and its site", "here": "bare hexagonal La₂O₃(0001); OH"}], "method": {"slab": "The slab was cut from the bulk crystal, with 2 layers of five planes, of which the lowest is held. Its back is bare and relaxed. For this record DFT relaxed all but the 45 held atoms of the slab's 94 (La₃₆H₂O₅₄Cl₂), in a periodic cell of 11.79 by 11.79 Å at 120° (1.20 nm²) that is 25 Å high. The cell's sides and the held atoms' places were set beforehand, with our DFT code, another plane-wave PAW code.", "dft": "Plane-wave PAW DFT in VASP 6.6.1, with a cutoff of 500 eV, the Γ point alone, Gaussian smearing of 0.01 eV and a dipole correction. Each gas is one molecule in a box, at the same cutoff. The PAW datasets are VASP's Cl_h, H_GW, La_GW and O_GW_new, whose projectors are applied in real space on slabs. Structures were converged on r²SCAN+rVV10's own forces, to 0.03 eV/Å unless a doubt says otherwise, by our optimiser, in which a learned potential only chooses the next point. Each energy is then a single point from a fresh start, with its total moment held at a whole number. Where a closed shell on a slab had orbitals that polarise easily, or a narrow gap, a start with opposed moments was tried too, and a triplet if that won, if the gap was narrow or, in r²SCAN+rVV10, if one atom had filled and empty levels close together. A molecule with a small gap was tried at other total moments. Other methods began from r²SCAN+rVV10's moments, and on a slab kept an open shell's total. The lowest state is given, and that search can miss a lower one. The values in HSE06-D3(BJ), rev-vdW-DF2 and RPBE are such single points on r²SCAN+rVV10's structures, and not those methods' own minima or saddles. RPBE has no dispersion term, so can put a state that dispersion binds, as it does a large adsorbed molecule, far too high. Short launches in RPBE start each run, seed its spins, and print the charges of r²SCAN+rVV10's orbitals, which they then hold still. Their energies and forces, of which VASP can warn, aren't used. HSE06's exact exchange is on VASP's coarser grid (PRECFOCK = Fast), which by an estimate puts about 1% of such cases off by 0.02 to 0.05 eV, or over 10% of a small value.", "search": "Paths were searched with the potential PET-MAD (PET-MAD-S 1.6, learned from r²SCAN without spin), with D3(BJ) added. From 2 choices of reacting atoms it relaxed 113 poses with the bonds half made, tried to climb from 7 of them to saddles, and drove the bonds from 10 other starts, and found 11 paths, repeats included. 3 of the lowest paths were then tried in DFT. The record gives the lowest, preferring those without side reactions. Each saddle has a negative curvature in DFT, and was followed down on both sides. A lower path, or another reaction altogether, may exist. Beside those counts, a second search from 24 new starts, with another learned potential, offered DFT one further path. The path that is given came from it. The lowest product was also sought by a second search, from new starts.", "zero_point_terms": "They are harmonic, from the vibrations of 13 atoms at and around the reacting bonds, with all the others held. DFT's are from central differences of 0.03 Å, which soften the turning of an X–H, so that a free H₂'s or HF's reads up to about 200i cm⁻¹. "}, "known_errors": ["This sort of step hasn't been checked against measurements. Where 17 saddles from the same search were set against experiments, mostly for small molecules on silicon and metals, r²SCAN+rVV10's energy from the gas was off by 0.38 eV on average (70% of their mean size), and too low in 16. These checks, and any counts of repeated searches, are from calculations in our DFT code, another code. The quickest 26 of 28 steps that were searched afresh in both codes had the same sort of outcome, though in one a search found only a part of the path. Their r²SCAN+rVV10 barriers and other energies differed by a mean 0.018 eV (under 2%), and by at most 0.05 eV but for two reaction energies (0.13 and 0.28 eV), whose searches probably found different products. The other 2 weren't compared.", "In a random 44 steps with a whole barrier, a harder search from another seed moved that by a mean 0.04 eV (3%), and lowered no highest saddle by over 0.05 eV, but in two it found only a barrier 0.3 or 0.5 eV (5 or 48%) higher. Of eight with a partial or stray path, it lowered one by 1.05 eV (75% of those barriers' mean). Of 11 with no barrier, it gave a saddle in one. ", "Energies are electronic ones, extrapolated to no smearing, with no zero-point, thermal or entropy terms and no spin–orbit coupling. They hold for this slab and coverage, and the slab's size wasn't varied for this case.", "A surface that earlier steps prepared may not be in its lowest form. "], "doubts": ["Some of these results are doubtful; see the notes after them."], "reacting_bonds": {"mechanism_searched": "A proton moves from OH to OH, which leaves as H₂O.", "site_and_mechanism": "directly", "bonds_to_form": ["O82–H94"], "bonds_to_break": ["O83–H94"], "bonds_free_to_break_or_stay": ["O82–La73", "O82–La74", "O82–La79"]}, "outcome": "One saddle was found on the path. The step's largest rise is from the surface before the step to the products apart.", "values": [{"quantity": "barrier", "definition": "The energy of the saddle less that of the surface before the step.", "eV": {"r²SCAN+rVV10": 0.93, "HSE06-D3(BJ)": 0.96, "rev-vdW-DF2": 0.89, "RPBE": 0.95}, "agreement": "The slab's 3 methods with dispersion span 0.07 eV, or 8% of r²SCAN+rVV10's value.", "zero_point_term_to_add_eV": {"r²SCAN+rVV10": -0.06}}, {"quantity": "reverse barrier", "definition": "The energy of the saddle less that of the path's end.", "eV": {"r²SCAN+rVV10": 0.25, "HSE06-D3(BJ)": 0.28, "rev-vdW-DF2": 0.29, "RPBE": 0.48}, "agreement": "The slab's 3 methods with dispersion span 0.04 eV, or 16% of r²SCAN+rVV10's value.", "zero_point_term_to_add_eV": {"r²SCAN+rVV10": -0.09}}, {"quantity": "largest rise", "definition": "Each method's own largest rise from one state to a later one, between the reactants and the products, among the states that it calculated. In r²SCAN+rVV10 it's from the surface before the step to the products apart.", "eV": {"r²SCAN+rVV10": 1.43, "HSE06-D3(BJ)": 1.41, "rev-vdW-DF2": 1.26, "RPBE": 0.95}, "agreement": "The slab's 3 methods with dispersion span 0.17 eV, or 12% of r²SCAN+rVV10's value.", "zero_point_term_to_add_eV": {"r²SCAN+rVV10": -0.06}}, {"quantity": "reaction energy", "definition": "The energy of the products apart less that of the surface before the step. It's negative where the step releases energy. The surface after was relaxed from this path's end, and may not be in its lowest form.", "eV": {"r²SCAN+rVV10": 1.43, "HSE06-D3(BJ)": 1.41, "rev-vdW-DF2": 1.26, "RPBE": 0.79}, "agreement": "The slab's 3 methods with dispersion agree on the sign, and span 0.17 eV, or 12% of r²SCAN+rVV10's value. RPBE, without dispersion, has the same sign as r²SCAN+rVV10.", "zero_point_term_to_add_eV": {"r²SCAN+rVV10": -0.06}}, {"quantity": "reaction energy before anything leaves", "definition": "The energy of the path's end less that of the surface before the step.", "eV": {"r²SCAN+rVV10": 0.69, "HSE06-D3(BJ)": 0.68, "rev-vdW-DF2": 0.6, "RPBE": 0.48}, "agreement": "The slab's 3 methods with dispersion agree on the sign, and span 0.09 eV, or 13% of r²SCAN+rVV10's value. RPBE, without dispersion, has the same sign as r²SCAN+rVV10.", "zero_point_term_to_add_eV": {"r²SCAN+rVV10": 0.02}}, {"quantity": "desorption energy of what leaves", "definition": "The energy of the products apart less that of the path's end. It includes the surface's relaxation afterwards, and no barrier to it was searched for.", "eV": {"r²SCAN+rVV10": 0.74, "HSE06-D3(BJ)": 0.73, "rev-vdW-DF2": 0.66, "RPBE": 0.31}, "agreement": "The slab's 3 methods with dispersion agree on the sign, and span 0.08 eV, or 11% of r²SCAN+rVV10's value. RPBE, without dispersion, has the same sign as r²SCAN+rVV10.", "zero_point_term_to_add_eV": {"r²SCAN+rVV10": -0.09}}], "rate_constants": {"about": "log₁₀ of rates in s⁻¹ over one saddle at one site, by harmonic transition-state theory. Each takes its method's energies, and r²SCAN+rVV10's quantum vibrations of the atoms that the zero-point terms cover, with those under 50 cm⁻¹ raised to that. The spread is that of the methods with dispersion. It isn't the whole error, since tunnelling, other paths, anharmonic motion and the other atoms' entropy are left out. None is given where a barrier is too low for the theory, or from a molecule that the method binds by under 3kT. They haven't been checked against measurements, and aren't rates of growth or etching.", "tables": [{"of": "From the surface before the step over the saddle. The products lie above this saddle, so the whole step can be far slower.", "rates": [{"celsius": 25, "log10_per_second": {"r²SCAN+rVV10": -2.1, "HSE06-D3(BJ)": -2.5, "rev-vdW-DF2": -1.4, "RPBE": -2.4}, "spread_in_decades": 1.1}, {"celsius": 250, "log10_per_second": {"r²SCAN+rVV10": 4.3, "HSE06-D3(BJ)": 4.0, "rev-vdW-DF2": 4.7, "RPBE": 4.1}, "spread_in_decades": 0.7}, {"celsius": 600, "log10_per_second": {"r²SCAN+rVV10": 7.6, "HSE06-D3(BJ)": 7.4, "rev-vdW-DF2": 7.8, "RPBE": 7.5}, "spread_in_decades": 0.4}]}, {"of": "Backwards from the path's end over the saddle.", "rates": [{"celsius": 25, "log10_per_second": {"r²SCAN+rVV10": 9.5, "HSE06-D3(BJ)": 9.0, "rev-vdW-DF2": 8.8, "RPBE": 5.6}, "spread_in_decades": 0.7}, {"celsius": 250, "log10_per_second": {"r²SCAN+rVV10": 10.7, "HSE06-D3(BJ)": 10.4, "rev-vdW-DF2": 10.3, "RPBE": 8.5}, "spread_in_decades": 0.4}, {"celsius": 600, "log10_per_second": {"r²SCAN+rVV10": 11.3, "HSE06-D3(BJ)": 11.1, "rev-vdW-DF2": 11.1, "RPBE": null}, "spread_in_decades": 0.2}]}]}, "notes": ["A separate search over sites and conformers found no product of this equation alone that lies more than 0.05 eV below this path's."], "states": {"about": "All of these are r²SCAN+rVV10's, unless a key names another method. An atom's number is its place in the cell, and a bonded neighbour is any atom within about 1.3 times the sum of the covalent radii, which at a saddle can be a mere contact. Energies count from the surface before the step, with any arriving gas far away. An imaginary wavenumber is from DFT's curvature along a direction that the optimiser's model gave, so its size is roughly a lower limit. Stiff vibrations are the harmonic ones above 1300 cm⁻¹, of the atoms around the reacting bonds alone. A slab's gap and edges are those of the whole thin slab at its k-points, surface states and underside included, so they aren't the material's own. Where a molecule has no bound empty level, its LUMO is a state of its box. The dipole is the whole cell's, and is positive where its positive end is on top. Bader's charges are from VASP's smooth valence density, in basins that critic2 found, and in tests lay up to 0.23 e from those of our DFT code (about 6% of Si's, and 10% of H's). ", "in_order": [{"state": "the surface before the step", "is": "a minimum", "energy_eV": 0.0, "lengths_Å": {"O82–H94": 3.92, "O83–H94": 0.96, "O82–La73": 2.59, "O82–La74": 2.43, "O82–La79": 2.65}, "stiff_vibrations_per_cm": [3752, 3780], "bonded_neighbours_Å": {"La73": "O84 2.33, O85 2.35, O64 2.42, O82 2.59, O68 2.95, Cl93 2.92, Cl91 3.19", "La74": "O86 2.32, O68 2.37, O82 2.43, O69 2.48, O65 2.58, O83 2.61", "La79": "O88 2.34, O90 2.35, O64 2.39, O82 2.65, O65 2.74, O70 2.88, Cl91 3.10", "O82": "H92 0.97, La74 2.43, La73 2.59, La79 2.65", "O83": "H94 0.96, La75 2.57, La74 2.61, La80 2.62", "H94": "O83 0.96"}, "bader_charges_e": {"La73": 2.11, "La74": 2.1, "La79": 2.1, "O82": -1.39, "O83": -1.4, "H94": 0.62}, "gap_eV": {"r²SCAN+rVV10": 4.1, "HSE06-D3(BJ)": 5.04}, "band_edges_from_the_vacuum_eV": {"r²SCAN+rVV10": {"highest_filled": -5.94, "lowest_empty": -1.84}, "HSE06-D3(BJ)": {"highest_filled": -6.57, "lowest_empty": -1.53}}, "dipole_e_Å": -0.25}, {"state": "the path's start", "is": "a minimum", "energy_eV": 0.02, "lengths_Å": {"O82–H94": 4.04, "O83–H94": 0.97, "O82–La73": 2.63, "O82–La74": 2.41, "O82–La79": 2.62}, "other_bonds_since_the_reactants": "La60–O87 formed, and La58–O85, La63–O90 and O64–La73 parted"}, {"state": "the saddle", "is": "a saddle", "energy_eV": 0.93, "lengths_Å": {"O82–H94": 1.12, "O83–H94": 1.29, "O82–La73": 5.52, "O82–La74": 3.01, "O82–La79": 3.34}, "angles_deg": {"O83–H94–O82": 152, "La73–O82–H94": 105, "La74–O82–H94": 60, "La79–O82–H94": 131}, "imaginary_wavenumber_per_cm": 235, "stiff_vibrations_per_cm": [1312, 1754, 3835], "bonded_neighbours_Å": {"La73": "O85 2.29, O84 2.34, O67 2.48, O68 2.61, O64 2.92, Cl91 2.84, Cl93 3.07", "La74": "O86 2.32, O69 2.36, O83 2.46, O68 2.57, O65 2.60, O82 3.01, Cl91 3.15", "La79": "O88 2.31, O90 2.35, O64 2.45, O70 2.49, O65 2.72, Cl91 3.03", "O82": "H92 0.96, H94 1.12, La80 2.65, La74 3.01", "O83": "La75 2.24, La74 2.46, La80 2.59", "H94": "O82 1.12"}, "bader_charges_e": {"La73": 2.07, "La74": 2.08, "La79": 2.09, "O82": -1.36, "O83": -1.36, "H94": 0.63}, "gap_eV": {"r²SCAN+rVV10": 4.23, "HSE06-D3(BJ)": 5.16}, "dipole_e_Å": -0.29, "other_bonds_since_the_reactants": "La60–O87, O67–La73, La74–Cl91 and La80–O82 formed, and La58–O85, La63–O90, O64–La73 and La81–Cl91 parted"}, {"state": "the path's end", "is": "a minimum", "energy_eV": 0.69, "lengths_Å": {"O82–H94": 0.99, "O83–H94": 1.75, "O82–La73": 7.08, "O82–La74": 4.3, "O82–La79": 4.7}, "stiff_vibrations_per_cm": [1599, 3221, 3818], "bonded_neighbours_Å": {"La73": "O85 2.28, O84 2.33, O67 2.45, O68 2.62, O64 2.99, Cl91 3.00, Cl93 3.07", "La74": "O86 2.32, O83 2.34, O69 2.38, O65 2.61, O68 2.62, Cl91 3.00", "La79": "O88 2.32, O90 2.34, O70 2.42, O64 2.49, O65 2.68, Cl91 2.99", "O82": "H92 0.96, H94 0.99, La80 2.64", "O83": "La75 2.29, La74 2.34, La80 2.49", "H94": "O82 0.99"}, "bader_charges_e": {"La73": 2.08, "La74": 2.06, "La79": 2.06, "O82": -1.3, "O83": -1.37, "H94": 0.66}, "gap_eV": {"r²SCAN+rVV10": 4.25, "HSE06-D3(BJ)": 5.24}, "dipole_e_Å": -0.42, "other_bonds_since_the_reactants": "La60–O87, O67–La73, La74–Cl91 and La80–O82 formed, and La58–O85, La63–O90, O64–La73 and La81–Cl91 parted"}, {"state": "the surface after the step", "is": "a minimum", "bonded_neighbours_Å": {"La73": "O85 2.29, O84 2.33, O67 2.46, O68 2.62, O64 3.00, Cl91 2.97, Cl93 3.05", "La74": "O86 2.32, O83 2.34, O69 2.39, O68 2.63, O65 2.63, Cl91 3.00", "La79": "O88 2.33, O90 2.34, O70 2.42, O64 2.49, O65 2.68, Cl91 2.98", "O83": "La75 2.29, La74 2.34, La80 2.37"}, "bader_charges_e": {"La73": 2.08, "La74": 2.07, "La79": 2.07, "O83": -1.36}, "gap_eV": {"r²SCAN+rVV10": 4.26, "HSE06-D3(BJ)": 5.25}, "band_edges_from_the_vacuum_eV": {"r²SCAN+rVV10": {"highest_filled": -6.31, "lowest_empty": -2.06}, "HSE06-D3(BJ)": {"highest_filled": -6.98, "lowest_empty": -1.73}}, "dipole_e_Å": -0.43, "other_bonds_since_the_reactants": "La60–O87, O67–La73 and La74–Cl91 formed, and La58–O85, La63–O90, O64–La73 and La81–Cl91 parted"}, {"state": "the leaving gas", "is": "a molecule of H₂O", "lengths_Å": {"O82–H94": 0.96}, "stiff_vibrations_per_cm": [1635, 3778, 3882], "bonded_neighbours_Å": {"O82": "H94 0.96, H92 0.96", "H94": "O82 0.96"}, "bader_charges_e": {"O82": -1.23, "H94": 0.62}, "homo_lumo_gap_eV": {"r²SCAN+rVV10": 7.2, "HSE06-D3(BJ)": 7.96}}]}, "structures": {"about": "Positions in Å of the reacting groups and the atoms that hold them, with the vacuum along +z. The minima and saddles are r²SCAN+rVV10's. The slab is periodic in its plane, so two bonded atoms may be printed a cell apart.", "the path's start": "O64 -0.26 0.25 14.20; O65 -1.89 3.40 14.31; O67 3.92 0.28 14.13; O68 1.79 3.37 14.25; O69 -0.17 6.41 14.28; O70 -3.70 0.17 14.05; La73 2.05 1.00 15.83; La74 0.08 4.50 15.65; La75 3.94 -2.34 15.53; La79 -2.04 1.03 15.75; La80 -4.03 4.43 15.74; O82 -0.01 2.35 16.74; O83 -1.96 5.68 16.80; O84 1.92 -1.28 15.28; O85 3.88 2.35 16.25; O86 1.96 5.64 16.33; O88 -4.00 2.17 16.35; O90 -2.13 -1.24 16.21; Cl91 0.39 -0.36 17.95; H92 0.02 1.90 17.60; Cl93 4.02 -0.45 17.71; H94 -1.95 5.75 17.76", "the saddle": "O64 -0.31 0.29 14.23; O65 -1.84 3.41 14.33; O67 3.93 0.26 14.11; O68 1.73 3.31 14.33; O69 -0.06 6.39 14.22; O70 -3.67 0.07 14.08; La73 2.14 1.08 15.62; La74 0.00 4.59 15.74; La75 3.91 -2.33 15.56; La79 -2.10 1.09 15.72; La80 -3.98 4.50 15.78; O82 -2.21 3.82 17.63; O83 -1.93 5.88 16.56; O84 1.84 -1.23 15.39; O85 3.92 2.40 16.20; O86 1.97 5.67 16.33; O88 -4.10 2.18 16.11; O90 -2.03 -1.17 16.38; Cl91 0.20 1.97 17.48; H92 -2.02 3.57 18.54; Cl93 3.89 -0.35 17.70; H94 -2.03 4.90 17.39", "the path's end": "O64 -0.26 0.22 14.19; O65 -1.84 3.36 14.31; O67 3.88 0.28 14.16; O68 1.79 3.28 14.32; O69 -0.04 6.50 14.17; O70 -3.70 0.09 14.09; La73 2.17 1.09 15.71; La74 0.00 4.64 15.65; La75 3.92 -2.33 15.65; La79 -2.10 1.05 15.64; La80 -3.96 4.52 15.79; O82 -3.34 4.67 18.36; O83 -1.90 5.73 16.47; O84 1.87 -1.21 15.54; O85 3.95 2.41 16.26; O86 1.97 5.68 16.29; O88 -4.01 2.21 16.28; O90 -2.01 -1.17 16.35; Cl91 -0.02 2.22 17.43; H92 -3.02 3.88 18.80; Cl93 3.95 -0.32 17.78; H94 -2.55 5.13 17.97"}, "notes_on_the_results": {"doubts": ["By the path's start, La60–O87 formed too. The equation doesn't show that, and the energies include it."]}, "run_times": ["search for the lowest product with the learned potential PET-MAD and D3(BJ), 3 runs (92 to 94 atoms): 200 to 419 s each on 16 vCPUs (AMD EPYC, Intel Xeon).", "r²SCAN+rVV10 relaxation in VASP, with the learned potential PET-MAD choosing the steps, 15 runs (90 to 94 atoms): 619 to 1,758 s each on 32 vCPUs (AMD EPYC, Intel Xeon).", "r²SCAN+rVV10 single point in VASP, after a rough start in RPBE, 20 runs (90 to 94 atoms): 430 to 1,154 s each on 32 vCPUs (AMD EPYC, Intel Xeon).", "r²SCAN+rVV10 relaxation of a molecule in VASP, with the learned potential PET-MAD choosing the steps, 2 runs (2 to 3 atoms): 57 to 69 s each on 8 vCPUs (AMD EPYC).", "r²SCAN+rVV10 single point of a molecule in VASP, after a rough start in RPBE, 2 runs (2 to 3 atoms): 90 to 91 s each on 8 vCPUs (AMD EPYC).", "relaxations with the learned potential PET-MAD and D3(BJ), 3 runs (91 to 94 atoms): 211 to 631 s each on 8 vCPUs (AMD EPYC).", "search for the step's paths with the learned potential PET-MAD and D3(BJ) (94 atoms): 2,477 s on 16 vCPUs (AMD EPYC).", "starts for a second search with the learned potential PET-MAD and D3(BJ) (94 atoms): 479 s on 8 vCPUs (AMD EPYC).", "searches for saddles and their ends with a learned potential, and not DFT (94 atoms): 27 s on one shared H100.", "single points on a second search's paths with the learned potential PET-MAD and D3(BJ) (94 atoms): 55 s on 4 vCPUs (AMD EPYC).", "r²SCAN+rVV10 search for saddles and their ends in VASP, with the learned potential PET-MAD choosing the steps (94 atoms): 14,423 s on 32 vCPUs (AMD EPYC).", "first guesses at the step's saddles with the learned potential PET-MAD and D3(BJ) (94 atoms): 569 s on 16 vCPUs (AMD EPYC).", "relaxations with a learned potential, and not DFT (91 atoms): 18 s on one shared H100.", "checks of the proposed structures with the learned potential PET-MAD and D3(BJ) (94 atoms): 81 s on 8 vCPUs (AMD EPYC).", "rev-vdW-DF2 single point of a molecule in VASP, after a rough start in RPBE (3 atoms): 31 s on 8 vCPUs (Intel Xeon).", "RPBE single point of a molecule in VASP, after a rough start in RPBE (3 atoms): 13 s on 8 vCPUs (Intel Xeon).", "HSE06-D3(BJ) single point of a molecule in VASP, after a rough start in RPBE (3 atoms): 30 s on 8 vCPUs (AMD EPYC).", "rev-vdW-DF2 single point in VASP, after a rough start in RPBE, 4 runs (91 to 94 atoms): 533 to 596 s each on 16 vCPUs (AMD EPYC, Intel Xeon).", "RPBE single point in VASP, after a rough start in RPBE, 4 runs (91 to 94 atoms): 408 to 524 s each on 16 vCPUs (AMD EPYC).", "HSE06-D3(BJ) single point in VASP, after a rough start in RPBE, 4 runs (91 to 94 atoms): 1,158 to 6,103 s each on 32 vCPUs (AMD EPYC).", "r²SCAN+rVV10 force constants by finite differences in VASP, 4 runs (91 to 94 atoms): 11,520 to 16,735 s each on 32 vCPUs (AMD EPYC, Intel Xeon).", "r²SCAN+rVV10 force constants by finite differences in VASP (3 atoms): 431 s on 8 vCPUs (AMD EPYC)."]}